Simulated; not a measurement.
{"formula": "Ga2O3", "space_group": "C2/m", "property": "core-level binding energy in X-ray photoemission", "of": {"line": "Ga 2p3/2"}, "method": {"name": "HSE06 without the valence electrons' spin–orbit coupling, with a core electron taken out of one atom in a supercell of 60 atoms, and the valence electrons relaxed (ΔSCF)", "program": "dft", "known_error": "In our tests without moments, this calculation in HSE06 put 15 measured lines of elements past Ti too low by 0.4 to 2.8 eV, so only differences between one element's crystals should be set against measurements."}, "notes": ["The hole leaves the supercell charged. The DFT code adds 0.63 eV for its periodic images, with the electrons' permittivity of 3.7 to 3.8 that it gives in r²SCAN.", "Counted from the valence band's top, an energy tells as much of that top as of the atom's charge, and a spectrum that is counted from the Fermi level would lie higher.", "The sites of Ga are numbered as the structure lists them, and a value without a site is the mean over its atoms.", "The energies are the calculation's own, with no measured line to set their scale. In the supercell, the DFT code's search for a lower state of the electrons was off. Satellites, vibrations and surfaces are left out.", "The remaining notes are on the crystal's structure and ground state.", "The gap in r²SCAN is typically 20 to 30% too narrow, by our tests."], "values": {"binding_energy_from_the_valence_band_top_eV": 1111.87, "binding_energy_from_the_valence_band_top_by_site_eV": {"Ga1": 1111.92, "Ga2": 1111.81}, "counted_from": "the valence band's top"}, "structure": {"cell": {"a": 12.255, "b": 3.039, "c": 5.808, "beta": 103.81}, "sites": [["Ga", "4i", 0.0905, 0, 0.2948], ["Ga", "4i", 0.3413, 0, 0.1855], ["O", "4i", 0.1642, 0, 0.6092], ["O", "4i", 0.1733, 0, 0.0635], ["O", "4i", 0.4963, 0, 0.7562]], "relaxed_in": "r²SCAN", "starting_structure": "a measured one from the Crystallography Open Database"}, "ground_state": {"method": "r²SCAN", "program": "dft", "energy_above_hull_meV_per_atom": 0, "magnetic_order": "none"}, "notes_on_the_results": {"notes": ["The same calculation in plain r²SCAN gives a mean of 1118.12 eV. Part of that difference is the core's own, and alike in all of the element's crystals."]}, "run_times": {"this_property": ["HSE06 single point (10 atoms, 36 k-points): 7 s on 16 vCPUs (AMD EPYC).", "r²SCAN DFPT permittivity and Born charges with their ground state (10 atoms, 96 k-points, 96-point k-mesh for the density and further k-points of its own for the field's response): 14 s on 16 vCPUs (AMD EPYC).", "pydefect, image-charge correction: 2 s on 4 vCPUs (AMD EPYC).", "HSE06 ΔSCF core-level binding energy from a ground state and a spin-polarised core-hole run, 2 runs (60 atoms, 9 k-points): 12 min each on 16 vCPUs (AMD EPYC).", "r²SCAN single point (10 atoms, 54 k-points): 8 s on 4 vCPUs (AMD EPYC).", "r²SCAN ΔSCF core-level binding energy from a ground state and a spin-polarised core-hole run, 2 runs (60 atoms, 9 k-points): 47 to 50 s each on 16 vCPUs (AMD EPYC).", "Together these used 7.0 vCPU-hours."]}}